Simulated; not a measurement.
{"material": "amorphous Ga₀.₉Ti₀.₁O₁.₅₅ on 4H-SiC", "family": "amorphous insulators on GaN and silicon carbide", "design": {"channel": "4H-SiC", "host": "Ga", "guest": "Ti", "share": 0.1, "nitrogen": 0}, "what": "one cell of amorphous Ga₀.₉Ti₀.₁O₁.₅₅", "formula": "Ga42Ti5O73", "method": "Quenched from the melt with the learned potential PET-MAD, which also gave the vibrations, and relaxed with its cell in r²SCAN (our DFT code). The gap with vibrations is from one snapshot, so its difference from the gap at rest is noisy. A gap is at Γ. It passes over one filled level for every 20 anions, and up to as many empty ones that are spread over fewer than ten atoms. The optical permittivity is from r²SCAN in VASP.", "check_against_measurements": {"summary": "Barriers for holes were compared with 18 photoemission values from three groups, mostly of simple oxides on GaN. A change of insulator within one group's values was 0.63 eV off, against 1.03 eV for predicting no change, but among the metal oxides alone it was hardly better than predicting no change. Barriers for electrons failed the same check (1.6 eV off, no better than no change), and oxynitrides, the interface's own dipole and the other properties are unchecked.", "properties": {"barrier for holes": {"bar": "missed, with an error in a change of 0.63 eV, where 0.5 was allowed and predicting no change gives 1.03", "least_change_taken_as_resolved": "0.65 eV"}}, "failed": {"barrier for electrons": "an error in a change of 1.63 eV, against a bar of 0.50 and 1.60 for predicting no change"}}, "known_limit": "Against 12 measured cases on GaN and SiC, ten of this method's conduction edges were within about 0.8 eV, as often high as low. MgO's was about 3 eV too low, and that of an oxide of Al and Ti 1.5 eV too high. So a change in the barrier for electrons between insulators was no better than predicting none.", "caveats": ["By our own rule, a cell is partly crystallised if its cations' strongest Bragg peak is over half a perfect crystal's. Glassy ones have 0.15 to 0.4 of it, and some lie between.", "The hybrid's gaps of these glasses can miss those of real films by about 2 eV either way. Silica's is 9.9 eV against a measured 8.9 (Afanas'ev and Stesmans, 2000), and MgO's barriers on GaN are 2.3 eV for holes and 0.1 for electrons, against a measured 1.2 and 2.8 (Supardan and colleagues, 2019)."], "quench_ps": 15.0, "partly_crystallised": false, "density_g_cm3": 4.988, "optical_permittivity_zz": 3.641, "gap_ev": {"r2scan": 3.02, "hse06": 4.13, "dielectric_dependent_pbe0": 5.114, "dielectric_dependent_pbe0_with_vibrations": 4.836}, "cations": {"Ga": {"anions_around": 4.619, "median_bond_angstrom": 1.894}, "Ti": {"anions_around": 5.8, "median_bond_angstrom": 1.977}}, "largest_force_left_ev_angstrom": 0.028, "structure_from_learned_potential": {"lattice_angstrom": [[11.307, 0.0, 0.0], [0.0, 11.307, 0.0], [0.0, 0.0, 11.307]], "sites_fractional": [["O", 0.6267, 0.8292, 0.752], ["Ga", 0.5292, 0.3551, 0.9748], ["Ga", 0.6818, 0.7965, 0.0286], ["Ga", 0.1315, 0.0832, 0.7107], ["Ti", 0.8338, 0.7012, 0.5376], ["O", 0.7835, 0.8763, 0.5288], ["O", 0.2231, 0.6137, 0.5724], ["O", 0.9174, 0.9555, 0.9143], ["O", 0.0023, 0.1713, 0.7767], ["Ga", 0.1912, 0.4937, 0.2168], ["O", 0.5932, 0.0307, 0.6062], ["Ga", 0.5423, 0.5388, 0.4473], ["O", 0.1008, 0.3912, 0.6304], ["O", 0.0809, 0.7446, 0.2859], ["Ga", 0.9266, 0.8002, 0.2839], ["Ga", 0.1369, 0.6733, 0.4286], ["O", 0.5443, 0.0185, 0.1434], ["Ga", 0.354, 0.7214, 0.5864], ["O", 0.6613, 0.059, 0.3747], ["Ga", 0.5416, 0.9239, 0.8612], ["O", 0.6875, 0.9554, 0.9345], ["O", 0.443, 0.4165, 0.3956], ["O", 0.5721, 0.4755, 0.5953], ["O", 0.9201, 0.9552, 0.3457], ["O", 0.0874, 0.3583, 0.2207], ["O", 0.1433, 0.8093, 0.0052], ["Ga", 0.4616, 0.158, 0.1388], ["O", 0.7196, 0.852, 0.1832], ["Ga", 0.8647, 0.6053, 0.0827], ["O", 0.2251, 0.2838, 0.4268], ["O", 0.1365, 0.5735, 0.0794], ["O", 0.8113, 0.7105, 0.3578], ["Ga", 0.8292, 0.3594, 0.9263], ["O", 0.044, 0.9925, 0.5837], ["O", 0.5169, 0.8158, 0.9892], ["O", 0.116, 0.1117, 0.2757], ["O", 0.7004, 0.6414, 0.1091], ["O", 0.854, 0.7528, 0.7055], ["Ga", 0.801, 0.8745, 0.8056], ["Ga", 0.6671, 0.4772, 0.1482], ["O", 0.1722, 0.665, 0.8321], ["O", 0.3394, 0.9926, 0.0251], ["Ga", 0.4426, 0.8878, 0.1228], ["Ga", 0.686, 0.0084, 0.2259], ["Ga", 0.8486, 0.6227, 0.8151], ["O", 0.885, 0.522, 0.9462], ["Ga", 0.622, 0.8739, 0.5774], ["Ga", 0.4529, 0.3937, 0.2346], ["Ga", 0.9603, 0.0741, 0.236], ["O", 0.9386, 0.2767, 0.0228], ["O", 0.8385, 0.3689, 0.7516], ["O", 0.2993, 0.3724, 0.1952], ["O", 0.4428, 0.644, 0.7145], ["Ga", 0.3702, 0.7459, 0.3252], ["O", 0.6208, 0.5534, 0.3047], ["O", 0.4445, 0.8643, 0.5861], ["Ga", 0.1052, 0.6643, 0.6738], ["Ga", 0.1815, 0.7334, 0.15], ["O", 0.5097, 0.7893, 0.2517], ["O", 0.5519, 0.2694, 0.208], ["O", 0.1885, 0.9887, 0.8379], ["O", 0.5056, 0.471, 0.0958], ["Ga", 0.9914, 0.8686, 0.0252], ["Ga", 0.9366, 0.3401, 0.176], ["O", 0.8176, 0.5475, 0.5746], ["Ga", 0.6647, 0.7126, 0.2677], ["Ga", 0.4195, 0.4843, 0.7393], ["O", 0.9286, 0.7495, 0.1217], ["O", 0.3242, 0.1296, 0.2183], ["O", 0.6843, 0.2987, 0.4346], ["O", 0.7993, 0.7488, 0.923], ["Ti", 0.6238, 0.1615, 0.4935], ["O", 0.4377, 0.2168, 0.982], ["Ga", 0.1104, 0.3909, 0.4667], ["O", 0.2633, 0.0474, 0.5986], ["Ga", 0.8047, 0.0655, 0.9761], ["Ga", 0.841, 0.2707, 0.4257], ["O", 0.9464, 0.3782, 0.4798], ["Ti", 0.3087, 0.1065, 0.9136], ["Ti", 0.6662, 0.4022, 0.7005], ["O", 0.6794, 0.2444, 0.6608], ["O", 0.4591, 0.1769, 0.5165], ["Ga", 0.8946, 0.9903, 0.5099], ["O", 0.1801, 0.1577, 0.0106], ["Ga", 0.2095, 0.245, 0.2631], ["Ga", 0.6053, 0.6678, 0.7035], ["O", 0.9887, 0.5688, 0.7379], ["Ga", 0.0669, 0.2357, 0.9233], ["O", 0.3417, 0.3826, 0.6388], ["Ga", 0.1841, 0.9163, 0.544], ["O", 0.6907, 0.3735, 0.0138], ["O", 0.4327, 0.0253, 0.8013], ["O", 0.8143, 0.0652, 0.1368], ["O", 0.0076, 0.7127, 0.5267], ["Ga", 0.2117, 0.359, 0.7474], ["O", 0.7803, 0.1927, 0.8809], ["O", 0.5395, 0.3926, 0.8129], ["Ga", 0.1696, 0.5294, 0.9256], ["O", 0.2504, 0.8062, 0.4423], ["O", 0.891, 0.2228, 0.28], ["O", 0.8093, 0.0173, 0.7231], ["O", 0.1348, 0.5206, 0.3724], ["Ga", 0.3711, 0.3104, 0.4973], ["O", 0.3051, 0.4606, 0.8537], ["O", 0.8392, 0.4715, 0.1824], ["Ga", 0.4258, 0.0294, 0.6289], ["O", 0.0984, 0.3885, 0.8753], ["O", 0.0469, 0.9725, 0.1333], ["Ga", 0.94, 0.446, 0.6391], ["O", 0.6475, 0.7061, 0.5491], ["O", 0.1969, 0.8141, 0.6772], ["O", 0.2915, 0.8649, 0.1996], ["Ga", 0.2088, 0.0214, 0.1567], ["O", 0.4316, 0.6588, 0.4515], ["Ti", 0.8281, 0.1691, 0.7198], ["Ga", 0.1911, 0.828, 0.8466], ["O", 0.29, 0.636, 0.2323], ["O", 0.6969, 0.5613, 0.7833], ["O", 0.8487, 0.1459, 0.5363], ["O", 0.2378, 0.2003, 0.7828]]}, "structure_after_r2scan": {"lattice_angstrom": [[11.213, 0.299, -0.024], [0.299, 11.579, 0.07], [-0.024, 0.07, 11.125]], "sites_fractional": [["O", 0.6259, 0.8238, 0.7501], ["Ga", 0.5359, 0.3477, 0.994], ["Ga", 0.6957, 0.7944, 0.0371], ["Ga", 0.1313, 0.082, 0.7042], ["Ti", 0.8354, 0.7023, 0.5361], ["O", 0.7837, 0.8772, 0.5266], ["O", 0.2193, 0.6191, 0.5847], ["O", 0.9235, 0.9432, 0.9136], ["O", 0.9991, 0.1655, 0.7716], ["Ga", 0.1793, 0.5073, 0.2119], ["O", 0.5932, 0.0288, 0.6126], ["Ga", 0.5455, 0.5243, 0.4425], ["O", 0.0998, 0.3904, 0.6141], ["O", 0.0797, 0.7617, 0.2943], ["Ga", 0.9179, 0.8103, 0.2761], ["Ga", 0.1384, 0.6777, 0.4346], ["O", 0.5483, 0.0154, 0.1491], ["Ga", 0.3548, 0.7228, 0.5904], ["O", 0.658, 0.0603, 0.3775], ["Ga", 0.5454, 0.9165, 0.8633], ["O", 0.6906, 0.9519, 0.9342], ["O", 0.4467, 0.41, 0.388], ["O", 0.5833, 0.4693, 0.5947], ["O", 0.9171, 0.9598, 0.3448], ["O", 0.0784, 0.3645, 0.2534], ["O", 0.1722, 0.8077, 0.013], ["Ga", 0.4536, 0.1469, 0.1223], ["O", 0.734, 0.8526, 0.1941], ["Ga", 0.9096, 0.5929, 0.0948], ["O", 0.227, 0.29, 0.4264], ["O", 0.0858, 0.5538, 0.0747], ["O", 0.8251, 0.708, 0.3584], ["Ga", 0.8372, 0.3614, 0.928], ["O", 0.0462, 0.9822, 0.5873], ["O", 0.5275, 0.8161, 0.9973], ["O", 0.1107, 0.1274, 0.2567], ["O", 0.7192, 0.6468, 0.1167], ["O", 0.8591, 0.7457, 0.7061], ["Ga", 0.8073, 0.8689, 0.805], ["Ga", 0.6758, 0.4944, 0.1426], ["O", 0.0981, 0.7084, 0.8348], ["O", 0.3447, 0.9994, 0.0319], ["Ga", 0.4519, 0.8884, 0.1304], ["Ga", 0.6928, 0.0068, 0.2306], ["Ga", 0.8463, 0.6204, 0.8175], ["O", 0.8939, 0.5193, 0.9471], ["Ga", 0.6231, 0.8738, 0.5755], ["Ga", 0.4457, 0.3968, 0.2236], ["Ga", 0.9607, 0.072, 0.2324], ["O", 0.944, 0.2749, 0.0285], ["O", 0.8345, 0.3632, 0.7534], ["O", 0.2886, 0.3831, 0.1866], ["O", 0.4455, 0.6427, 0.7176], ["Ga", 0.3806, 0.7396, 0.3273], ["O", 0.635, 0.5511, 0.3093], ["O", 0.4519, 0.866, 0.5681], ["Ga", 0.0877, 0.6655, 0.6758], ["Ga", 0.1924, 0.77, 0.1731], ["O", 0.5229, 0.7812, 0.2582], ["O", 0.5376, 0.2728, 0.1591], ["O", 0.1846, 0.992, 0.8379], ["O", 0.5106, 0.4832, 0.1007], ["Ga", 0.0102, 0.8597, 0.0226], ["Ga", 0.9376, 0.333, 0.1842], ["O", 0.8431, 0.5542, 0.5716], ["Ga", 0.6765, 0.7063, 0.2756], ["Ga", 0.3987, 0.4955, 0.7518], ["O", 0.936, 0.7504, 0.1162], ["O", 0.3257, 0.1378, 0.2195], ["O", 0.6711, 0.2916, 0.4333], ["O", 0.7985, 0.7456, 0.9188], ["Ti", 0.6206, 0.158, 0.5], ["O", 0.4341, 0.2102, 0.9625], ["Ga", 0.0924, 0.3915, 0.4423], ["O", 0.2611, 0.0476, 0.5897], ["Ga", 0.807, 0.0545, 0.9724], ["Ga", 0.8307, 0.2631, 0.4259], ["O", 0.9333, 0.3649, 0.479], ["Ti", 0.3172, 0.1069, 0.8991], ["Ti", 0.6543, 0.3976, 0.7176], ["O", 0.6727, 0.244, 0.6699], ["O", 0.455, 0.1788, 0.5184], ["Ga", 0.8938, 0.9858, 0.5133], ["O", 0.1832, 0.1554, 0.0071], ["Ga", 0.2118, 0.252, 0.2637], ["Ga", 0.6065, 0.6666, 0.7027], ["O", 0.9955, 0.5507, 0.7495], ["Ga", 0.0634, 0.2249, 0.9185], ["O", 0.3475, 0.384, 0.6467], ["Ga", 0.1934, 0.9117, 0.5487], ["O", 0.6975, 0.3856, 0.0105], ["O", 0.4297, 0.0145, 0.7979], ["O", 0.8164, 0.0606, 0.135], ["O", 0.0116, 0.7279, 0.5347], ["Ga", 0.205, 0.3611, 0.7398], ["O", 0.783, 0.1882, 0.887], ["O", 0.5243, 0.4043, 0.8293], ["Ga", 0.0999, 0.5291, 0.9029], ["O", 0.2544, 0.7996, 0.4461], ["O", 0.8811, 0.2173, 0.278], ["O", 0.8106, 0.0129, 0.7257], ["O", 0.1268, 0.533, 0.3717], ["Ga", 0.3697, 0.3169, 0.4997], ["O", 0.2562, 0.495, 0.8321], ["O", 0.8474, 0.4697, 0.1848], ["Ga", 0.4252, 0.0254, 0.6197], ["O", 0.0884, 0.3702, 0.8663], ["O", 0.0575, 0.9657, 0.1334], ["Ga", 0.9394, 0.4342, 0.641], ["O", 0.6555, 0.707, 0.5494], ["O", 0.2434, 0.819, 0.685], ["O", 0.311, 0.8697, 0.2189], ["Ga", 0.2076, 0.0434, 0.1402], ["O", 0.4326, 0.6464, 0.456], ["Ti", 0.8229, 0.1628, 0.7236], ["Ga", 0.1927, 0.8345, 0.8436], ["O", 0.2839, 0.6405, 0.2269], ["O", 0.7005, 0.5566, 0.7807], ["O", 0.8417, 0.1395, 0.5379], ["O", 0.2384, 0.1998, 0.7755]]}, "run_times": ["r²SCAN and HSE06 on the channel's crystal in our DFT code (8 atoms): 8 s on 16 vCPUs (Intel Xeon).", "melt, quench and vibrations of the glass with PET-MAD, 6 runs (120 atoms): 1,070 to 3,274 s each on 4 vCPUs (AMD EPYC, Intel Xeon).", "r²SCAN relaxation of the glass in our DFT code, 6 runs (120 atoms): 166 to 704 s each on 16 vCPUs (AMD EPYC, Intel Xeon).", "levels of the glass in our DFT code, once with HSE06 and twice with dielectric-dependent PBE0, 6 runs (120 atoms): 421 to 1,448 s each on 16 vCPUs (AMD EPYC, Intel Xeon).", "melt and quench of the insulator on the channel with PET-MAD, 10 runs (292 atoms): 867 to 2,093 s each on 16 vCPUs (AMD EPYC, Intel Xeon).", "r²SCAN relaxation of the stack in our DFT code, 10 runs (388 atoms): 233 to 790 s each on 16 vCPUs (Intel Xeon)."]}